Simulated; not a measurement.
{"series": "Ions by the loss of X from FeX3, in the gas", "what_changes": "the ligand X", "about": "These values are gathered from the members' own records, and the series may have further members that aren't given here. A pair of members is compared in the methods that have both. The methods disagree on it if two put it in opposite orders, each by more than any stated margin, and it's otherwise too close to tell if one is within that margin. Signs are counted likewise. A percentage is null where the mean size is within the margin. Agreement between methods doesn't show that they're right.", "quantities": [{"quantity": "the threshold at 0 K of dissociative attachment, with the electron on what is lost, in eV", "methods_and_checks": ["A threshold is the least energy that an electron has to bring for the parts at rest, with no barrier or resonance calculated, and a negative one means that the step gives out energy. Single points in PySCF, in a triple-zeta basis with diffuse functions (quadruple zeta for CCSD(T)), on ωB97X-D3(BJ) structures, with a shared spin–orbit shift and, unless the value is vertical, zero-point energy. A member may never have been made. Each ion has the lowest form that any start reached. Other isomers weren't searched for, and may lie lower. Thresholds of attachment aren't checked against measurements."], "members": [{"member": "e⁻ + FeF3 → FeF2 + F⁻ (X = F)", "note": "ωB97M-V is 0.36 eV from CCSD(T) for this value, so the main value is unsure.", "ωB97M-V": 0.03, "PBE0-D3(BJ)": 0.22, "r²SCAN-D4": 0.65, "B2GP-PLYP-D3(BJ)": 0.01, "CCSD(T)": 0.39}, {"member": "e⁻ + FeCl3 → FeCl2 + Cl⁻ (X = Cl)", "note": "ωB97M-V is 0.35 eV from CCSD(T) for this value, so the main value is unsure.", "ωB97M-V": -1.44, "PBE0-D3(BJ)": -1.13, "r²SCAN-D4": -0.64, "B2GP-PLYP-D3(BJ)": -1.35, "CCSD(T)": -1.08}, {"member": "e⁻ + FeI3 → FeI2 + I⁻ (X = I)", "note": "ωB97M-V is 0.44 eV from CCSD(T) for this value, so the main value is unsure.", "ωB97M-V": -2.04, "PBE0-D3(BJ)": -1.61, "r²SCAN-D4": -1.09, "B2GP-PLYP-D3(BJ)": -1.7, "CCSD(T)": -1.6}, {"member": "e⁻ + Fe(OAc)3 → Fe(OAc)2 + OAc⁻ (X = OAc, acetato)", "ωB97M-V": -0.39, "r²SCAN-D4": 0.3, "B2GP-PLYP-D3(BJ)": -0.4}, {"member": "e⁻ + Fe(acac)3 → Fe(acac)2 + acac⁻ (X = acac, acetylacetonato)", "ωB97M-V": -0.64, "PBE0-D3(BJ)": -0.61, "B2GP-PLYP-D3(BJ)": -0.58}]}, {"quantity": "the threshold at 0 K of dissociative ionisation, in eV", "methods_and_checks": ["A threshold is the least energy that an electron has to bring for the parts at rest, with no barrier or resonance calculated, and a negative one means that the step gives out energy. Single points in PySCF, in a triple-zeta basis with diffuse functions (quadruple zeta for CCSD(T)), on ωB97X-D3(BJ) structures, with a shared spin–orbit shift and, unless the value is vertical, zero-point energy. A member may never have been made. Each ion has the lowest form that any start reached. Other isomers weren't searched for, and may lie lower. The check that follows covers only the members that are marked as within it. On 16 measured thresholds of dissociative ionisation (of halomethanes, three hydrides and three carbonyls), ωB97M-V is off by a mean of 0.25 eV (2.1%), which passes the limit of 3% that was set beforehand, as do its trends."], "members": [{"member": "e⁻ + FeF3 → FeF2⁺ + F + 2 e⁻ (X = F)", "ωB97M-V": 14.33, "PBE0-D3(BJ)": 14.19, "r²SCAN-D4": 14.32, "B2GP-PLYP-D3(BJ)": 14.33, "CCSD(T)": 14.47}, {"member": "e⁻ + FeCl3 → FeCl2⁺ + Cl + 2 e⁻ (X = Cl)", "ωB97M-V": 12.52, "PBE0-D3(BJ)": 12.45, "r²SCAN-D4": 12.54, "B2GP-PLYP-D3(BJ)": 12.43, "CCSD(T)": 12.54}, {"member": "e⁻ + FeI3 → FeI2⁺ + I + 2 e⁻ (X = I)", "note": "The spin–orbit shift, which is only rough for a transition metal's ions, is 0.33 eV for this value. The quartet of FeI2⁺ lies too close to its sextet to be sure of its spin.", "ωB97M-V": 10.43, "PBE0-D3(BJ)": 10.48, "r²SCAN-D4": 10.54, "B2GP-PLYP-D3(BJ)": 10.38, "CCSD(T)": 10.48}, {"member": "e⁻ + Fe(OAc)3 → Fe(OAc)2⁺ + OAc + 2 e⁻ (X = OAc, acetato)", "ωB97M-V": 11.13, "PBE0-D3(BJ)": 10.75, "r²SCAN-D4": 10.65, "B2GP-PLYP-D3(BJ)": 11.07}, {"member": "e⁻ + Fe(acac)3 → Fe(acac)2⁺ + acac + 2 e⁻ (X = acac, acetylacetonato)", "ωB97M-V": 8.93, "PBE0-D3(BJ)": 8.72, "r²SCAN-D4": 8.82, "B2GP-PLYP-D3(BJ)": 9.06}], "agreement": {"margin": 0.05, "all methods": {"on_each_member's_sign": {"agree": 5, "disagree": 0}, "on_each_pair's_order": {"agree": 10, "disagree": 0}}, "PBE0-D3(BJ) against ωB97M-V": {"on_each_member's_sign": {"agree": 5, "disagree": 0}, "on_each_pair's_order": {"agree": 10, "disagree": 0}, "mean_difference": -0.15, "mean_absolute_difference_as_percent_of_the_mean_size": 1.5, "mean_absolute_difference_in_changes_between_members_as_percent_of_their_mean_size": 7.8}, "r²SCAN-D4 against ωB97M-V": {"on_each_member's_sign": {"agree": 5, "disagree": 0}, "on_each_pair's_order": {"agree": 10, "disagree": 0}, "mean_difference": -0.094, "mean_absolute_difference_as_percent_of_the_mean_size": 1.3, "mean_absolute_difference_in_changes_between_members_as_percent_of_their_mean_size": 10.2}, "B2GP-PLYP-D3(BJ) against ωB97M-V": {"on_each_member's_sign": {"agree": 5, "disagree": 0}, "on_each_pair's_order": {"agree": 10, "disagree": 0}, "mean_difference": -0.014, "mean_absolute_difference_as_percent_of_the_mean_size": 0.6, "mean_absolute_difference_in_changes_between_members_as_percent_of_their_mean_size": 3.9}, "CCSD(T) against ωB97M-V": {"on_each_member's_sign": {"agree": 3, "disagree": 0}, "on_each_pair's_order": {"agree": 3, "disagree": 0}, "mean_difference": 0.07, "mean_absolute_difference_as_percent_of_the_mean_size": 0.6, "mean_absolute_difference_in_changes_between_members_as_percent_of_their_mean_size": 3.1}}}, {"quantity": "the threshold at 0 K of dissociative attachment, with the electron on what remains, in eV", "methods_and_checks": ["A threshold is the least energy that an electron has to bring for the parts at rest, with no barrier or resonance calculated, and a negative one means that the step gives out energy. Single points in PySCF, in a triple-zeta basis with diffuse functions (quadruple zeta for CCSD(T)), on ωB97X-D3(BJ) structures, with a shared spin–orbit shift and, unless the value is vertical, zero-point energy. A member may never have been made. Each ion has the lowest form that any start reached. Other isomers weren't searched for, and may lie lower. Thresholds of attachment aren't checked against measurements."], "members": [{"member": "e⁻ + FeF3 → FeF2⁻ + F (X = F)", "note": "ωB97M-V is 0.51 eV from CCSD(T) for this value, so the main value is unsure. In the reference determinant of CCSD(T), FeF2⁻ is a mixture of spins (⟨S²⟩ is 4.22, against 3.75 for a pure quartet), which makes CCSD(T) and B2GP-PLYP-D3(BJ) less sure.", "ωB97M-V": 1.87, "PBE0-D3(BJ)": 2.09, "r²SCAN-D4": 2.41, "B2GP-PLYP-D3(BJ)": 2.14, "CCSD(T)": 2.38}, {"member": "e⁻ + FeCl3 → FeCl2⁻ + Cl (X = Cl)", "note": "ωB97M-V is 0.46 eV from CCSD(T) for this value, so the main value is unsure. In the reference determinant of B2GP-PLYP-D3(BJ), FeCl2⁻ is a mixture of spins (⟨S²⟩ is 4.17, against 3.75 for a pure quartet), which makes B2GP-PLYP-D3(BJ) less sure.", "ωB97M-V": 0.02, "PBE0-D3(BJ)": 0.48, "r²SCAN-D4": 0.86, "B2GP-PLYP-D3(BJ)": 0.23, "CCSD(T)": 0.48}, {"member": "e⁻ + FeI3 → FeI2⁻ + I (X = I)", "note": "ωB97M-V is 0.69 eV from CCSD(T) for this value, so the main value is unsure.", "ωB97M-V": -1.63, "PBE0-D3(BJ)": -0.88, "r²SCAN-D4": -0.44, "B2GP-PLYP-D3(BJ)": -1.24, "CCSD(T)": -0.94}, {"member": "e⁻ + Fe(OAc)3 → Fe(OAc)2⁻ (rearranged) + OAc (X = OAc, acetato)", "note": "Fe(OAc)2⁻ has 2 stretched or broken Fe–O bonds (3.28, 3.31 Å). So this value isn't comparable with an intact ion's. In the reference determinant of B2GP-PLYP-D3(BJ), Fe(OAc)2⁻ is a mixture of spins (⟨S²⟩ is 4.25, against 3.75 for a pure quartet), which makes B2GP-PLYP-D3(BJ) less sure.", "ωB97M-V": 1.95, "PBE0-D3(BJ)": 1.97, "r²SCAN-D4": 2.19, "B2GP-PLYP-D3(BJ)": 2.06}, {"member": "e⁻ + Fe(acac)3 → Fe(acac)2⁻ + acac (X = acac, acetylacetonato)", "note": "In ωB97M-V, Fe(acac)2⁻ is a mixture of spins (⟨S²⟩ is 4.63, against 3.75 for a pure quartet), and no energy is corrected for that.", "ωB97M-V": 2.0, "PBE0-D3(BJ)": 1.92, "r²SCAN-D4": 2.17, "B2GP-PLYP-D3(BJ)": 2.29}], "agreement": {"margin": 0.05, "all methods": {"on_each_member's_sign": {"agree": 4, "disagree": 0, "too_close_to_tell": 1}, "on_each_pair's_order": {"agree": 7, "disagree": 2, "too_close_to_tell": 1}}, "PBE0-D3(BJ) against ωB97M-V": {"on_each_member's_sign": {"agree": 4, "disagree": 0, "too_close_to_tell": 1}, "on_each_pair's_order": {"agree": 7, "disagree": 2, "too_close_to_tell": 1}, "mean_difference": 0.274, "mean_absolute_difference_as_percent_of_the_mean_size": 20.5, "mean_absolute_difference_in_changes_between_members_as_percent_of_their_mean_size": 22.9}, "r²SCAN-D4 against ωB97M-V": {"on_each_member's_sign": {"agree": 4, "disagree": 0, "too_close_to_tell": 1}, "on_each_pair's_order": {"agree": 7, "disagree": 2, "too_close_to_tell": 1}, "mean_difference": 0.596, "mean_absolute_difference_as_percent_of_the_mean_size": 39.9, "mean_absolute_difference_in_changes_between_members_as_percent_of_their_mean_size": 28.7}, "B2GP-PLYP-D3(BJ) against ωB97M-V": {"on_each_member's_sign": {"agree": 4, "disagree": 0, "too_close_to_tell": 1}, "on_each_pair's_order": {"agree": 8, "disagree": 1, "too_close_to_tell": 1}, "mean_difference": 0.254, "mean_absolute_difference_as_percent_of_the_mean_size": 17.0, "mean_absolute_difference_in_changes_between_members_as_percent_of_their_mean_size": 7.0}, "CCSD(T) against ωB97M-V": {"on_each_member's_sign": {"agree": 2, "disagree": 0, "too_close_to_tell": 1}, "on_each_pair's_order": {"agree": 3, "disagree": 0}, "mean_difference": 0.553, "mean_absolute_difference_as_percent_of_the_mean_size": 47.2, "mean_absolute_difference_in_changes_between_members_as_percent_of_their_mean_size": 6.6}}}]}